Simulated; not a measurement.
{"formula": "VO2", "space_group": "P-1", "property": "effective masses", "method": {"name": "r²SCAN+U without spin–orbit coupling or phonons, as the bare bands' conductivity masses, averaged over each edge's carriers at 300 K", "program": "The DFT code and BoltzTraP2 26.3.1"}, "notes": ["A carrier's mass is the harmonic mean over directions.", "The distance to the next band is the least at one k-point, among the states within 0.1 eV of the edge.", "The moments are held in their order, which a real crystal may have lost at 300 K. Another order, even of nearly the same energy, can halve or double a heavy mass.", "These masses can depend strongly on the U, and with the same U two codes differed by a quarter in one of our tests. Real carriers in such a crystal may hop as small polarons, which are left out.", "The remaining notes are on the crystal's structure and ground state.", "In our tests on oxides, the gap in r²SCAN with a U missed measured ones by 0.5 eV on average, and was about as often too wide as too narrow.", "r²SCAN+U can choose the wrong magnetic order, or give one to a crystal that really has none."], "caution": "Some of these results are doubtful; see the notes after them.", "values": {"electron_mass_mₑ": 5.4, "electron_masses_by_direction_mₑ": {"at 7° from the normal to the ab plane": 2.4, "at 19° from [110]": 12, "at 14° from [1−10]": 18}, "electron_density_of_states_mass_mₑ": 8.1, "effective_density_of_conduction_states_at_300_K_per_cm3": 5.8e+20, "distance_to_the_next_conduction_band_of_its_spin_eV": 0.15, "hole_mass_mₑ": 9.7, "hole_masses_by_direction_mₑ": {"at 3° from [1−10]": 4.6, "at 7° from [110]": 16, "at 3° from the normal to the ab plane": 35}, "hole_density_of_states_mass_mₑ": 11, "effective_density_of_valence_states_at_300_K_per_cm3": 9.3e+20, "distance_to_the_next_valence_band_of_its_spin_eV": 0.01}, "structure": {"cell": {"a": 4.871, "b": 5.202, "c": 5.893, "alpha": 90.4, "beta": 72.68, "gamma": 81.96}, "sites": [["V", "2i", 0.0187, 0.2447, 0.3624], ["V", "2i", 0.36, 0.1929, 0.7783], ["O", "2i", 0.2098, 0.3853, 0.5842], ["O", "2i", 0.2324, 0.9114, 0.7907], ["O", "2i", 0.2593, 0.8814, 0.3419], ["O", "2i", 0.2585, 0.3275, 0.0594]], "relaxed_in": "r²SCAN+U (U = 1 eV on V)", "starting_structure": "a calculated one from the Alexandria database"}, "ground_state": {"method": "r²SCAN+U", "program": "dft", "energy_above_hull_meV_per_atom": 30, "magnetic_order": "antiferromagnetic"}, "notes_on_the_results": {"notes": ["The gap of these bands, 1.17 eV, is well under HSE06's, 2.41, but HSE06 can overstate the gaps of such compounds, so either may be the nearer.", "The magnetic cell is twice as large as the crystal's primitive cell. That folds the bands, so the next band can be the same one, brought from another wavevector.", "The remaining notes are on the crystal's structure and ground state.", "The crystal lies 30 meV per atom above another structure of this formula, one from our own calculations in space group P2_1/c.", "Another structure of this formula, a measured one (COD 3000344) in space group P2_1/c, lies 21 meV per atom below the crystal."], "on_the_method": {"known_error": "We have no test on magnets or on bands as narrow as its electrons' and holes', whose masses depend strongly on the functional and the U, and whose real carriers often hop as small polarons."}}, "run_times": {"this_property": ["r²SCAN+U single point with band energies, 6 runs (24 atoms, 162 k-points, spin-polarised): from 39 s (bands at 2 k-points) to 78 s (bands at 320 k-points) on 16 vCPUs (AMD EPYC), summing to 6.0 min.", "BoltzTraP2, band interpolation and Boltzmann transport (24 atoms, 12 bands, 628 irreducible k-points): 10 s on 4 vCPUs (AMD EPYC).", "Together these used 96 vCPU-minutes."]}}